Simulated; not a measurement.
{"series": "A molecule parts over two of the surface's atoms (the etchant: HCl; the proton's relay: none; the earlier steps: 1 × HCl on one cation; the atoms to which its halves are drawn: a cation and N)", "what_changes": "the surface and its site", "about": "These values are gathered from the members' own records, and the series may have further members that aren't given here. A pair of members is compared in the methods that have both. The methods disagree on it if two put it in opposite orders, each by more than any stated margin, and it's otherwise too close to tell if one is within that margin. Signs are counted likewise. A percentage is null where the mean size is within the margin. Agreement between methods doesn't show that they're right.", "quantities": [{"quantity": "the adsorption energy, in eV", "methods_and_checks": ["Plane-wave PAW DFT on slabs in VASP 6.6.1, with no zero-point terms. A learned potential proposed the structures, r²SCAN+rVV10 converged them, and any other method is a single point on those. This sort of step hasn't been checked against measurements. Where 17 saddles from the same search were set against experiments, mostly for small molecules on silicon and metals, r²SCAN+rVV10's energy from the gas was off by 0.38 eV on average (70% of their mean size), and too low in 16. These checks, and any counts of repeated searches, are from calculations in our DFT code, another code. The quickest 26 of 28 steps that were searched afresh in both codes had the same sort of outcome, though in one a search found only a part of the path. Their r²SCAN+rVV10 barriers and other energies differed by a mean 0.018 eV (under 2%), and by at most 0.05 eV but for two reaction energies (0.13 and 0.28 eV), whose searches probably found different products. The other 2 weren't compared. RPBE has no dispersion term, so can put a state that dispersion binds, as it does a large adsorbed molecule, far too high. The methods' agreement is therefore also counted without it."], "members": [{"member": "bare AlN(10-10); Al and N", "note": "Its own record lists a doubt. Its path starts with one bond already parted, for which no saddle was located. On its path the gas has already split at other atoms by the path's start, at -3.23 eV in r²SCAN+rVV10, and the way on to the named cation is uphill. In its path's product the new halogen lies nearer to a second cation, Al87.", "r²SCAN+rVV10": -0.96, "HSE06-D3(BJ)": -0.96, "rev-vdW-DF2": -0.88, "RPBE": -0.39}, {"member": "bare GaN(10-10); Ga and N", "note": "Its own record lists a doubt.", "r²SCAN+rVV10": -0.82, "HSE06-D3(BJ)": -0.79, "rev-vdW-DF2": -0.72, "RPBE": -0.21}], "agreement": {"margin": 0.03, "all methods but RPBE": {"on_each_member's_sign": {"agree": 2, "disagree": 0}, "on_each_pair's_order": {"agree": 1, "disagree": 0}}, "all methods": {"on_each_member's_sign": {"agree": 2, "disagree": 0}, "on_each_pair's_order": {"agree": 1, "disagree": 0}}, "HSE06-D3(BJ) against r²SCAN+rVV10": {"on_each_member's_sign": {"agree": 2, "disagree": 0}, "on_each_pair's_order": {"agree": 1, "disagree": 0}, "mean_difference": 0.015, "mean_absolute_difference_as_percent_of_the_mean_size": 1.7, "mean_absolute_difference_in_changes_between_members_as_percent_of_their_mean_size": 21.4}, "rev-vdW-DF2 against r²SCAN+rVV10": {"on_each_member's_sign": {"agree": 2, "disagree": 0}, "on_each_pair's_order": {"agree": 1, "disagree": 0}, "mean_difference": 0.09, "mean_absolute_difference_as_percent_of_the_mean_size": 10.1, "mean_absolute_difference_in_changes_between_members_as_percent_of_their_mean_size": 14.3}, "RPBE against r²SCAN+rVV10": {"on_each_member's_sign": {"agree": 2, "disagree": 0}, "on_each_pair's_order": {"agree": 1, "disagree": 0}, "mean_difference": 0.59, "mean_absolute_difference_as_percent_of_the_mean_size": 66.3, "mean_absolute_difference_in_changes_between_members_as_percent_of_their_mean_size": 28.6}}}]}